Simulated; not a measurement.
{"formula": "Ta4NiSi", "space_group": "P4/mcc", "property": "electric field gradients and quadrupole couplings", "method": {"name": "r²SCAN", "program": "our DFT code", "known_error": "In our tests on 74 crystals, 83 quadrupole couplings of various elements lay typically 10% from the measured ones, and within 25% four times in five, though small ones can be far off."}, "notes": ["The gradients are for atoms at rest. Vzz is the tensor's principal value of largest size. A coupling is the size of eQVzz/h, for the isotope's tabulated quadrupole moment Q (Stone, IAEA, INDC(NDS)-0833, 2021).", "Spin–orbit coupling is left out, which can move the gradients at and beside Ta. In our tests it moved some heavy elements' by next to nothing, and Bi's in Bi₂Se₃ by over half.", "The gradient at Ni is less sure than the known error says. In our repeats of gradients over 0.3 × 10²¹ V/m² that passed our other checks, our DFT code's and VASP's sizes differed by over a quarter at 17 of 48 sites of Ni and 12 of 44 of Ir, against 4% of all others."], "caution": "Some of these results are doubtful; see the notes after them.", "structure": {"cell": {"a": 6.214, "c": 4.899}, "sites": [["Ta", "8m", 0.1542, 0.3347, 0], ["Ni", "2a", 0, 0, 0.25], ["Si", "2c", 0.5, 0.5, 0.25]], "relaxed_in": "r²SCAN", "starting_structure": "a calculated one, made by putting other elements into a structure from the Materials Project or the Crystallography Open Database and relaxing it with the learned potential PET-OMat"}, "values": {"sites": {"Ta": {"Vzz_1e21_V_per_m2": 9.86, "asymmetry": 0.33, "isotope": "181Ta", "quadrupole_coupling_size_MHz": 756, "highest_NQR_line_MHz": 160}, "Ni": {"Vzz_1e21_V_per_m2": 5.06, "asymmetry": 0.0, "Vzz_axis": "along c (towards a neighbouring Ni)", "isotope": "61Ni", "quadrupole_coupling_size_MHz": 19.8, "highest_NQR_line_MHz": 9.9}, "Si": {"Vzz_1e21_V_per_m2": 3.45, "asymmetry": 0.0}}}, "ground_state": {"method": "r²SCAN", "program": "our DFT code", "energy_above_hull_meV_per_atom": 53, "magnetic_order": "none"}, "notes_on_the_results": {"notes": ["By Löwdin's projections, Ni's d orbitals hold 8.67 electrons, and dxy + dx²−y² − (dxz + dyz)/2 − dz² is +0.08, with z along the axis of Vzz. These counts move charge from anions to cations, so they compare only between sites with like neighbours, and to about 0.03 electron. A positive imbalance makes Vzz more positive, but uneven p orbitals, which aren't counted, often outweigh it.", "At Ta and Si, a coarser mesh of k-points may change the gradient by up to a quarter, or by 0.04 × 10²¹ V/m² where it is small.", "The remaining notes are on the crystal's structure and ground state.", "The crystal lies 53 meV per atom above another structure of this formula, one from OQMD in space group I422."]}, "run_times": {"this_property": ["Our DFT code, r²SCAN single point with electric field gradients (12 atoms, 900 k-points): 10 s on 16 vCPUs (AMD EPYC).", "Our DFT code, r²SCAN single point with electric field gradients (12 atoms, 448 k-points): 22 s on 4 vCPUs (AMD EPYC).", "Our DFT code, r²SCAN single point (12 atoms, 448 k-points): 30 s on 4 vCPUs (AMD EPYC).", "Together these used 6.1 vCPU-minutes."]}}